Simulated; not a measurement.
{"formula": "ReSi2O3(PO4)3", "space_group": "P-1", "property": "refractive index and optical absorption", "method": {"name": "r²SCAN by independent particles, moved to HSE06's gap, without excitons, local fields, phonons or spin–orbit coupling", "program": "dft", "known_error": "In our tests on 54 crystals with direct gaps over 1.2 eV, it missed the refractive index measured below the gap by 3% on average, while Abbe numbers were about a quarter too high, and absorption near the edge was often only half the measured."}, "notes": ["If p, d or f levels of Re form a band edge, spin–orbit coupling mixes them, which can brighten a weak or forbidden transition, though not one that parity forbids, and can shrink the spread between polarisations.", "The onsets share the error of HSE06's gap. In our tests on 25 oxides of early transition metals to which it gave 2 to 4 eV, HSE06 missed the measured gap, mostly an edge of absorption, by 0.4 eV on average, and was usually too wide.", "Coordinates of k are in the reciprocal axes of the conventional cell.", "The remaining notes are on the crystal's structure and ground state.", "The gap in r²SCAN is typically 20 to 30% too narrow, by our tests."], "caution": "Some of these results are doubtful; see the notes after them.", "structure": {"cell": {"a": 7.896, "b": 7.896, "c": 10.906, "alpha": 73.05, "beta": 84.97, "gamma": 60.1}, "sites": [["Re", "2i", 0.2294, 0.9707, 0.9245], ["Si", "2i", 0.1615, 0.179, 0.4735], ["Si", "2i", 0.4841, 0.5685, 0.3472], ["P", "2i", 0.0847, 0.6218, 0.3272], ["P", "2i", 0.1646, 0.8175, 0.674], ["P", "2i", 0.4768, 0.0685, 0.6715], ["O", "1a", 0, 0, 0], ["O", "1h", 0.5, 0.5, 0.5], ["O", "2i", 0.0283, 0.1432, 0.3748], ["O", "2i", 0.0391, 0.7362, 0.4285], ["O", "2i", 0.0439, 0.2517, 0.7953], ["O", "2i", 0.0749, 0.4279, 0.3772], ["O", "2i", 0.1374, 0.8744, 0.7973], ["O", "2i", 0.2561, 0.9219, 0.572], ["O", "2i", 0.2798, 0.0983, 0.0021], ["O", "2i", 0.3009, 0.5665, 0.2933], ["O", "2i", 0.3029, 0.2157, 0.5735], ["O", "2i", 0.3164, 0.5824, 0.7061], ["O", "2i", 0.3596, 0.097, 0.3767], ["O", "2i", 0.3773, 0.726, 0.009], ["O", "2i", 0.4221, 0.9636, 0.7968], ["O", "2i", 0.4506, 0.7988, 0.2925]], "relaxed_in": "r²SCAN", "starting_structure": "a calculated one from the Materials Project"}, "values": {"refractive_index_at_long_wavelengths": 1.7, "electronic_permittivity": 2.87, "refractive_index_at_589_nm": 1.73, "refractive_index_at_589_nm_by_polarisation": {"at 15° from c": 1.7, "at 23° from a": 1.73, "at 9° from b": 1.76}, "birefringence_at_long_wavelengths": 0.05, "birefringence_at_589_nm": 0.052, "abbe_number": 27, "onset_of_direct_absorption_at_1_per_μm_eV": 3.8, "onset_above_band_gap_eV": 0.06, "onset_of_direct_absorption_at_10_per_μm_eV": 4.61, "direct_absorption_at_589_nm_per_μm": 0, "efficiency_of_an_ideal_solar_cell_0.5_μm_thick_by_direct_absorption_percent": 0.2}, "ground_state": {"method": "r²SCAN", "program": "dft", "energy_above_hull_meV_per_atom": 0, "magnetic_order": "none"}, "notes_on_the_results": {"notes": ["Every transition is moved up by 1.13 eV, which makes the least direct gap 3.77 eV, as in HSE06. The band gap in HSE06 is 3.74 eV, and without phonons nothing is absorbed between the two.", "The transition across r²SCAN's least direct gap, at the zone-boundary point k = (0, 0, 0.5), is weak: its Kane energy 2|p|²/m is 0.04 eV, as a mean over polarisations. No transition at that point up to 3.0 eV higher has a mean Kane energy of 1 eV.", "Some polarisation reaches 1 per μm at 3.77 eV, and each has done so by 4.27 eV. But they don't all reach it at once until 4.43 eV.", "Up to 11 eV, the mean ε₂, smoothed, has peaks of 2.1 at 5.1 eV, 2.1 at 5.5 eV and 2.2 at 6.2 eV.", "Spin–orbit coupling, which is left out, narrows the least direct gap by 0.08 eV, and may move the onsets by as much."]}, "run_times": {"this_property": ["HSE06 single point with band energies (42 atoms, 18 k-points, bands at 6 k-points): 40 s on 32 vCPUs (AMD EPYC).", "r²SCAN single point with independent-particle optics, 2 runs (42 atoms, 32 k-points): 31 s (1 k-point for the optics, 75 empty bands) and 7.4 min (132 empty bands) on 16 vCPUs (AMD EPYC).", "Together these used 2.5 vCPU-hours."]}}